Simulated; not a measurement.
{"formula": "Ag2PdF4", "space_group": "I4/mmm", "property": "lattice thermal conductivity", "of": {"temperature_K": 600}, "method": {"name": "the phonons' Boltzmann equation by relaxation times, with three-phonon and isotope scattering, and wave-like tunnelling between branches, on forces from r²SCAN", "program": "The DFT code and phono3py 4.13, with our own scripts for the force constants", "known_error": "In our tests near 300 K, some in PBEsol, crystals that were too anharmonic for this method or had imaginary modes came out at 0.3 to 4 times the measured value."}, "notes": ["The crystal is taken as perfectly ordered, and any mixing of its elements on one kind of site, as in a solid solution, would usually lower the conductivity, and greatly if their masses differ widely.", "Wavevectors q are in the reciprocal axes of the conventional cell.", "The remaining notes are on the crystal's structure and ground state.", "r²SCAN puts Cu's and Ag's filled d levels too high, so such a compound's gap is typically 1 to 2 eV too narrow, and can close."], "caution": "Some of these results are doubtful; see the notes after them.", "structure": {"cell": {"a": 5.867, "c": 6.097}, "sites": [["Ag", "4d", 0, 0.5, 0.25], ["Pd", "2a", 0, 0, 0], ["F", "8h", 0.2377, 0.2377, 0]], "relaxed_in": "r²SCAN", "starting_structure": "a calculated one, made by putting other elements into a structure from the Materials Project or the Crystallography Open Database and relaxing it with the learned potential PET-OMat"}, "values": {"conductivity_W_per_m_K": null}, "ground_state": {"method": "r²SCAN", "program": "dft", "energy_above_hull_meV_per_atom": 39, "magnetic_order": "none"}, "notes_on_the_results": {"notes": ["The conductivity isn't settled, since the fitted force constants give imaginary phonons, among them one of 10i cm⁻¹ at q = (1/2, 1/2, 0) (in the Brillouin zone of I4/mmm), moving the atoms mostly along c, with 51% of its kinetic energy on F and 49% on Ag, which may be the fit's error or a real instability.", "With the imaginary modes simply left out, phono3py gives 0.57 W/(m K) at 600 K, as a mean over directions, with principal values from 0.45 to 0.62. That is by relaxation times and tunnelling, and without four-phonon scattering. It may be far off, and counts as no value. In our test in DFT, five real crystals with modes of up to 110i cm⁻¹ came out at 0.3 to 1.9 times their measured conductivities.", "In its harmonic spectrum, by frozen waves, a mode at Γ or on the zone's boundary is too soft, beside the calculation's noise, to be sure of its frequency or that it's real.", "The remaining notes are on the crystal's structure and ground state.", "The crystal's relaxation moved far from the starting structure.", "The crystal's relaxation began in space group Cmce with 14 atoms in the primitive cell, and ended within 0.03 Å of the higher symmetry of space group I4/mmm.", "The crystal lies 39 meV per atom above another structure of this formula, one built by analogy with a form of Ag₂NiF₄, in space group P2_1/c."]}, "run_times": {"this_property": ["Drawing of randomly displaced supercells: 2 s on 4 vCPUs (Intel Xeon).", "r²SCAN single point, 85 runs: from 5 s (21 atoms, 16 k-points) to 72 s (35 atoms, 36 k-points) on 4 vCPUs, summing to 27 min.", "r²SCAN single point, 17 runs (35 atoms): from 6 s to 13 s (both of those: 16 k-points) on 16 vCPUs, summing to 2.5 min.", "r²SCAN DFPT permittivity and Born charges with their ground state (7 atoms, 192 k-points, further k-points of its own for the field's response): 11 s on 4 vCPUs (Intel Xeon 6975P-C).", "phono3py, harmonic phonons, after a fit of force constants to given forces (7 atoms, 1,458 q-points): 14 s on 16 vCPUs (AMD EPYC).", "phono3py, phonon Boltzmann transport by relaxation times with three-phonon scattering, after a fit of force constants to given forces (7 atoms, 1,458 q-points): 99 s on 16 vCPUs (Intel Xeon).", "Together these used 3.0 vCPU-hours."]}}